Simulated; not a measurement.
{"formula": "Nd2GeO5", "space_group": "P2_1/c", "property": "electric field gradients and quadrupole couplings", "method": {"name": "r²SCAN", "program": "our DFT code", "known_error": "In our tests on 74 crystals, 83 quadrupole couplings of various elements lay typically 10% from the measured ones, and within 25% four times in five, though small ones can be far off."}, "notes": ["The gradients are for atoms at rest. Vzz is the tensor's principal value of largest size. A coupling is the size of eQVzz/h, for the isotope's tabulated quadrupole moment Q (Stone, IAEA, INDC(NDS)-0833, 2021). A site's number counts its element's sites in the structure's order.", "Any hyperfine field from the 4f moments of Nd is left out.", "The remaining notes are on the crystal's structure and ground state.", "Nd is calculated as trivalent, with its 4f electrons held in the core, so their moment and levels are left out. Its PAW file is pslibrary's, regenerated with an added f projector that was set by agreement with VASP.", "The gap in r²SCAN is usually too narrow, but the 4f levels that are left out, above all Pr's and Tb's, can really lie inside a wide gap, and make the real one narrower still."], "caution": "The crystal's structure or ground state is in some doubt; see the notes after the results.", "values": {"sites": {"Nd1": {"Vzz_1e21_V_per_m2": null}, "Nd2": {"Vzz_1e21_V_per_m2": null}, "Ge": {"Vzz_1e21_V_per_m2": 8.11, "asymmetry": 0.73, "isotope": "73Ge", "quadrupole_coupling_size_MHz": 38.4, "highest_NQR_line_MHz": 6.12}, "O1": {"Vzz_1e21_V_per_m2": 7.32, "asymmetry": 0.32, "Vzz_axis": "towards a neighbouring Ge", "isotope": "17O", "quadrupole_coupling_size_MHz": 4.53, "highest_NQR_line_MHz": 1.33}, "O2": {"Vzz_1e21_V_per_m2": 1.16, "asymmetry": 0.77, "Vzz_axis": "at 54° to its shortest bond (to Nd)", "isotope": "17O", "quadrupole_coupling_size_MHz": 0.716, "highest_NQR_line_MHz": 0.196}, "O3": {"Vzz_1e21_V_per_m2": 6.73, "asymmetry": 0.07, "Vzz_axis": "towards a neighbouring Ge", "isotope": "17O", "quadrupole_coupling_size_MHz": 4.17, "highest_NQR_line_MHz": 1.25}, "O4": {"Vzz_1e21_V_per_m2": 7.84, "asymmetry": 0.31, "Vzz_axis": "towards a neighbouring Ge", "isotope": "17O", "quadrupole_coupling_size_MHz": 4.85, "highest_NQR_line_MHz": 1.43}, "O5": {"Vzz_1e21_V_per_m2": 9.44, "asymmetry": 0.27, "Vzz_axis": "towards a neighbouring Ge", "isotope": "17O", "quadrupole_coupling_size_MHz": 5.84, "highest_NQR_line_MHz": 1.73}}}, "structure": {"cell": {"a": 9.501, "b": 7.269, "c": 7.015, "beta": 106.45}, "sites": [["Nd", "4e", 0.0256, 0.1268, 0.2328], ["Nd", "4e", 0.3759, 0.1378, 0.0656], ["Ge", "4e", 0.3001, 0.5894, 0.0313], ["O", "4e", 0.1103, 0.6329, 0.9919], ["O", "4e", 0.1139, 0.1177, 0.9429], ["O", "4e", 0.2892, 0.081, 0.344], ["O", "4e", 0.3848, 0.0508, 0.7341], ["O", "4e", 0.3943, 0.7128, 0.5154]], "relaxed_in": "r²SCAN", "starting_structure": "a calculated one from the Materials Project"}, "ground_state": {"method": "r²SCAN", "program": "our DFT code", "energy_above_hull_meV_per_atom": 0, "magnetic_order_without_4f_moments": "none"}, "notes_on_the_results": {"notes": ["In 10²¹ V/m², Vzz comes out as −17.3 (asymmetry 0.37) at Nd1 and −14.0 (asymmetry 0.12) at Nd2. That isn't given as a value, since the 4f electrons are frozen as a round shell, which leaves out their own gradient.", "By Löwdin's projections, O1's p orbital along the axis of Vzz holds 1.56 electrons, and the two across it 1.75 each on average; O4's p orbital along the axis of Vzz holds 1.55 electrons, and the two across it 1.75 each on average; O5's p orbital along the axis of Vzz holds 1.53 electrons, and the two across it 1.77 each on average. These counts move charge from anions to cations, so they compare only between sites with like neighbours, and to about 0.03 electron. In our tests such counts followed large changes of a gradient, but not always those of about 10%.", "The remaining notes are on the crystal's structure and ground state.", "Learned potentials relaxed some other structures of this formula and put them higher, and DFT didn't calculate them, so one may still be lower."]}, "run_times": {"this_property": ["Our DFT code, r²SCAN single point with electric field gradients (32 atoms, 90 k-points): 19 s on 16 vCPUs (AMD EPYC).", "Our DFT code, r²SCAN single point (32 atoms, 90 k-points): 31 s on 16 vCPUs (AMD EPYC).", "Together these used 13 vCPU-minutes."]}}